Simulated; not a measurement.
{"formula": "KGd(SeO4)2", "space_group": "P-3m1", "property": "refractive index and optical absorption", "method": {"name": "r²SCAN by independent particles, moved to HSE06's gap, without excitons, local fields, phonons or spin–orbit coupling", "program": "dft", "known_error": "We have no test on magnets, and in our tests on 54 other crystals with direct gaps over 1.2 eV, it missed the refractive index measured below the gap by 3% on average."}, "notes": ["In a magnet one shift for all transitions is crude, and those within an ion's own shell, which colour many such crystals, are missing. r²SCAN misplaces the f levels of Gd, so the transitions from or to them are unreliable.", "The remaining notes are on the crystal's structure and ground state.", "The gap in r²SCAN is typically 20 to 30% too narrow, by our tests.", "r²SCAN can choose the wrong magnetic order, or give one to a crystal that really has none."], "caution": "The crystal's structure or ground state is in some doubt; see the notes after the results.", "values": {"refractive_index_at_long_wavelengths": 1.63, "electronic_permittivity": 2.65, "refractive_index_at_589_nm": 1.65, "refractive_index_at_589_nm_by_polarisation": {"across c": 1.63, "along c": 1.67}, "birefringence_at_long_wavelengths": 0.036, "birefringence_at_589_nm": 0.037, "abbe_number": 51, "onset_of_direct_absorption_at_1_per_μm_eV": 6.28, "onset_above_band_gap_eV": 0.38, "onset_of_direct_absorption_at_10_per_μm_eV": 6.89, "direct_absorption_at_589_nm_per_μm": 0, "efficiency_of_an_ideal_solar_cell_0.5_μm_thick_by_direct_absorption_percent": 0.0}, "structure": {"cell": {"a": 5.682, "c": 7.596}, "sites": [["K", "1a", 0, 0, 0], ["Gd", "1b", 0, 0, 0.5], ["Se", "2d", "1/3", "2/3", 0.2304], ["O", "2d", "1/3", "2/3", 1.0184], ["O", "6i", 0.1771, 0.8229, 0.3092]], "relaxed_in": "r²SCAN", "starting_structure": "a calculated one from the Open Quantum Materials Database"}, "ground_state": {"method": "r²SCAN", "program": "dft", "energy_above_hull_meV_per_atom": 0, "magnetic_order": "ferromagnetic", "kind_of_order_is_decided_in_this_method": false}, "notes_on_the_results": {"notes": ["Every transition is moved up by 1.30 eV, which makes the least direct gap 5.97 eV, as in HSE06. The band gap in HSE06 is 5.90 eV, and without phonons nothing is absorbed between the two.", "The transition across r²SCAN's least direct gap, at Γ, is weak: its Kane energy 2|p|²/m is 0.06 eV, as a mean over polarisations (0.09 across c and 0.00 along c). That is summed over the 2 transitions within about 0.03 eV of the lowest. The first transition at that point whose mean Kane energy is 1 eV or more lies 0.85 eV higher.", "Direct absorption that is under 1 per μm, but can still matter in a thick piece, begins at the least direct gap of 5.97 eV.", "The polarisations' onsets lie close together: their spread, from where one reaches 1 per μm to where all do, is 0.01 eV.", "Up to 13 eV, the mean ε₂, smoothed by 0.1 eV, has peaks of 3.1 at 8.3 eV, 3.2 at 10.8 eV and 2.9 at 11.9 eV.", "The onsets share the error of HSE06's gap. In our tests on crystals other than halides to which it gave 4 to 6 eV, HSE06 missed 14 measured band gaps by 0.4 eV on average, nearly always too narrow, and 28 edges of absorption by as much, either way.", "The remaining notes are on the crystal's structure and ground state.", "The magnetic order is undecided, since the lowest states are too close to rank with confidence.", "The gap depends on the order: in r²SCAN and on the same k-points, another state, with opposed spins and no net moment, has a gap that is 0.11 eV wider."]}, "run_times": {"this_property": ["HSE06 single point with band energies (12 atoms, 36 k-points, bands at 3 k-points, spin-polarised): 35 s on 16 vCPUs (Intel Xeon).", "r²SCAN single point with independent-particle optics (12 atoms, 288 k-points, 112 bands, k·p interpolation between the k-points, spin-polarised): 32 s on 16 vCPUs (Intel Xeon).", "r²SCAN single point with independent-particle optics (12 atoms, 288 k-points, 1 k-point for the optics, 38 empty bands, spin-polarised): 61 s on 16 vCPUs (Intel Xeon).", "Together these used 34 vCPU-minutes."]}}